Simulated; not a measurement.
{"formula": "NaMnSeS", "space_group": "Pmmn", "property": "magnetic ordering temperature, exchange couplings and magnons", "method": {"name": "r²SCAN linear response, with a classical Monte Carlo", "program": "The DFT code and UppASD 6.0.2", "known_error": "On insulators it came within a fifth of the measured ordering temperature for 10 of 16 in our first test, but within a quarter for only 3 of 11 in a second, where it gave 0.5 to 5 times the measured one."}, "notes": ["These values belong to the calculated collinear order, which may well not be the real one, and another order would have others.", "The spins are turned slightly, with all the electrons free to relax, and the energy is mapped on E = −Σ J e·e over pairs of unit vectors, so a positive J favours parallel spins.", "The response is on a k-mesh of 90 points, with 172 empty bands and a smearing of 0.05 eV.", "The model leaves out anisotropy, which can hold a collinear order against a small gain.", "The Curie–Weiss temperature is much rougher than an ordering temperature, and can have the wrong sign where couplings compete.", "A coupling's neighbours are the number of such pairs that an atom of its first site has, on average.", "With the same couplings, quantum spins S would have mean-field and Curie–Weiss temperatures (S + 1)/S times as large as these classical ones.", "For Cr, Mn, Fe and Ni, r²SCAN's couplings are about 1.1 to 1.7 times too strong (judging by Alaei et al., arXiv:2504.15764). Classical spins order too low, which partly hides that in the temperature.", "The remaining notes are on the crystal's structure and ground state.", "r²SCAN can choose the wrong magnetic order, or give one to a crystal that really has none."], "caution": "Some of these results are doubtful; see the notes after them.", "structure": {"origin_choice": 2, "cell": {"a": 3.539, "b": 5.753, "c": 7.96}, "sites": [["Na", "2a", 0.25, 0.25, 0.1374], ["Mn", "2a", 0.25, 0.25, 0.6113], ["Se", "2b", 0.25, 0.75, 0.1706], ["S", "2b", 0.25, 0.75, 0.5848]], "relaxed_in": "r²SCAN", "starting_structure": "a calculated one, made by putting other elements into a structure from the Materials Project or the Crystallography Open Database and relaxing it with the learned potential PET-OMat"}, "values": {"neel_temperature_K": 46, "mean_field_temperature_K": 184, "curie_weiss_temperature_K": -342, "model_keeps_the_order": false, "magnon_bandwidth_meV": null, "mean_spins_with_what_they_induce_μB": {"Mn": 3.89}, "chief_couplings": [{"pair": "Mn–Mn", "distance_Å": 3.54, "neighbours": 2, "spins": "opposed", "J_meV": -10.8}, {"pair": "Mn–Mn", "distance_Å": 3.81, "neighbours": 4, "spins": "half opposed", "J_meV": -6.4}, {"pair": "Mn–Mn", "distance_Å": 5.75, "neighbours": 2, "spins": "opposed", "J_meV": -16.9}, {"pair": "Mn–Mn", "distance_Å": 6.29, "neighbours": 2, "spins": "opposed", "J_meV": 0.32}, {"pair": "Mn–Mn", "distance_Å": 6.29, "neighbours": 2, "spins": "parallel", "J_meV": 0.21}, {"pair": "Mn–Mn", "distance_Å": 6.75, "neighbours": 4, "spins": "parallel", "J_meV": -0.7}, {"pair": "Mn–Mn", "distance_Å": 7.08, "neighbours": 2, "spins": "parallel", "J_meV": -3.0}, {"pair": "Mn–Mn", "distance_Å": 8.65, "neighbours": 4, "spins": "half opposed", "J_meV": 0.35}]}, "ground_state": {"method": "r²SCAN", "program": "dft", "energy_above_hull_meV_per_atom": 1, "magnetic_order": "antiferromagnetic"}, "notes_on_the_results": {"notes": ["In this calculation it is an insulator, with a gap of 0.54 eV. That is judged on a k-mesh, between whose points so narrow a gap may close.", "All of one atom's couplings add up to: Mn +50.1 meV. In such a sum each counts as positive where it favours this order. The model fades them out between 7 and 14 Å, and each sum is of the faded ones, though the chief couplings are given whole. Pairs that the crystal's symmetry relates have different couplings in this order, which no Heisenberg model on a rigid lattice would give. One cause may be that the order strains the cell, so that the pairs' lengths differ from those listed by up to 0.02 Å. The couplings are therefore averaged, and then add up to: Mn +47.3 meV. In the model, parallel spins lie 68 meV per spin above this order, with the structure held.", "Cooled in UppASD, the model ends in a spiral or canted state, 0.23 meV per spin below this order. That gain is 1.0% of the cooled state's energy. In that state the Mn–Mn pairs at 3.54 Å that are opposed in this order have a mean cosine of −0.79, and the Mn–Mn pairs at 7.08 Å that are parallel in this order have a mean cosine of +0.26. That is for the averaged couplings. With those that were calculated, a small turn lowers this order's energy.", "In a classical Monte Carlo (UppASD) the cooled state orders at 46 K, against 184 K in mean field. That state isn't the collinear order that was calculated, but is nearly level with it and has no net moment either, so its temperatures are taken for the crystal's. In one direction its order has next to no stiffness, since its layers or chains are hardly coupled or since couplings cancel, and a lone layer or chain of such spins never quite orders. So the Monte Carlo's figure is only an estimate: the temperature at which the order spreads across the finite sample that was simulated, or across one of its layers. Whether and where the real crystal orders would depend on its anisotropy and on quantum fluctuations, which are left out. Couplings that oppose this order cancel 33% of those that favour it. The Monte Carlo's figure is sensitive to errors in that share.", "The remaining notes are on the crystal's structure and ground state.", "In its magnetic order, a distortion strains the crystal by up to 0.3%, which is averaged out in the structure that is given.", "Without a U, the gap in r²SCAN of a compound with moments on an open d shell can be several times too narrow."]}, "run_times": {"this_property": ["r²SCAN single point (16 atoms, 48 k-points, spin-polarised, light settings): 9 s on 4 vCPUs (AMD EPYC).", "r²SCAN single point with exchange couplings (16 atoms, 90 k-points, spin-polarised): 14 min on 16 vCPUs (Intel Xeon).", "UppASD, classical Heisenberg Monte Carlo temperature scan with the model's ground state (4 spins and 272 couplings per cell, supercells of some thousands of spins): 3.8 min on 16 vCPUs (AMD EPYC).", "Together these used 4.8 vCPU-hours."]}}